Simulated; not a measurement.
{"formula": "C12H8CoN4O2", "space_group": "P2_1/c", "property": "Bader charges", "method": {"name": "r²SCAN+rVV10, with Bader's analysis of the density", "program": "our DFT code", "known_error": "In our tests on over 100 crystals, our DFT code's and VASP's mean charges of an element differed by 0.01 e in the median, and by about 0.3 e at most, in perchlorates, where our DFT code's match a calculation with all the electrons."}, "notes": ["Sites are numbered by element in the order of the structure's list, and are given only where an element's atoms differ by 0.05 e or more.", "A Bader charge is not an oxidation state: in a salt it's usually smaller, and in an alloy it also counts how the atoms share the space.", "Our own script averages the atoms' charges, and gives any maximum of the density on a bond between two like atoms of a non-metal or metalloid to those atoms.", "The remaining notes are on the crystal's structure and ground state.", "Without a U, the gap in r²SCAN+rVV10 of a compound with moments on an open d shell can be several times too narrow.", "r²SCAN+rVV10 can choose the wrong magnetic order, or give one to a crystal that really has none."], "caution": "The crystal's structure or ground state is in some doubt; see the notes after the results.", "structure": {"cell": {"a": 4.901, "b": 10.47, "c": 10.762, "beta": 91.13}, "sites": [["Co", "2a", 0, 0, 0], ["C", "4e", 0.0942, 0.2407, 0.1554], ["C", "4e", 0.2255, 0.1748, 0.7353], ["C", "4e", 0.2568, 0.0684, 0.2652], ["C", "4e", 0.386, 0.2222, 0.8329], ["C", "4e", 0.4027, 0.1459, 0.347], ["C", "4e", 0.4551, 0.6347, 0.5855], ["O", "4e", 0.1998, 0.6561, 0.5714], ["N", "4e", 0.1078, 0.1135, 0.1691], ["N", "4e", 0.4132, 0.038, 0.9636], ["H", "4e", 0.0248, 0.7263, 0.9243], ["H", "4e", 0.2064, 0.0727, 0.7219], ["H", "4e", 0.261, 0.5346, 0.7755], ["H", "4e", 0.4725, 0.6045, 0.0791]], "relaxed_in": "r²SCAN+rVV10", "starting_structure": "a measured one from the Crystallography Open Database"}, "values": {"mean_charges_e": {"Co": 1.35, "C": 0.41, "O": -1.23, "N": -1.11, "H": 0.08}, "charges_of_unlike_sites_e": {"C1": 0.53, "C2": -0.01, "C3": 0.53, "C4": -0.01, "C5": -0.02, "C6": 1.44, "N1": -1.31, "N2": -0.91}, "mean_basin_volumes_Å3": {"Co": 9.7, "C": 9.8, "O": 14.9, "N": 12.6, "H": 6.5}}, "ground_state": {"method": "r²SCAN+rVV10", "program": "our DFT code", "energy_above_hull_meV_per_atom": 242, "magnetic_order": "antiferromagnetic"}, "notes_on_the_results": {"notes": ["The basins leave out 6% of the cell, where the density is under 0.001 electrons per bohr³.", "The remaining notes are on the crystal's structure and ground state.", "Its volume ends 5% smaller than in the measured structure from which it began."]}, "run_times": {"this_property": ["Our DFT code, r²SCAN+rVV10 single point with Bader charges (108 atoms, 36 k-points, spin-polarised): 2.2 min on 16 vCPUs (AMD EPYC)."]}}